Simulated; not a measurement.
{"formula": "C7H5CaNO5", "space_group": "P2_1/c", "property": "relaxed structure and formation energy", "method": {"name": "r²SCAN+rVV10", "program": "dft", "known_error": "On molecular and organic crystals with hydrogen in our tests, none with a Hubbard U, it put 14 formation energies 0.1 eV per atom below their measured enthalpies, and made volumes 5% too small, on average. Its competing phases and elements may have used any of our builds. Put on one zero, their energies agreed within 0.13 meV per atom in nine of ten, but about one magnetic run in fifty ended in another state."}, "notes": ["The hull is built from a list of measured and predicted phases of these elements, in the same method. Most of those were relaxed by a learned potential and then loosely by DFT, which in a few left the potential's cell as it was.", "The formation energy leaves out zero-point energy, which matters with so much hydrogen.", "An organic compound can lie far above the hull and still keep, since its bonds change only over high barriers.", "The groups are judged by their atoms' distances, and leave out bonds to metals.", "A label such as C1 counts that element's sites, in the structure's order.", "The formation energy is relative to fcc Ca, graphite, O₂ molecules, N₂ molecules and H₂ molecules.", "Our list of phases has no other structure of this formula, so none was compared.", "The gap in r²SCAN+rVV10 is typically 20 to 30% too narrow, by our tests."], "values": {"formation_energy_eV_per_atom": -0.856, "energy_above_hull_meV_per_atom": 181, "cohesive_energy_eV_per_atom": 5.43, "band_gap_eV": 3.99, "gap_is_direct": false, "least_direct_gap_eV": 4.01, "density_g_per_cm3": 1.77, "volume_Å3_per_atom": 10.99, "magnetic_order": "none", "covalent_groups_of_non_metals_per_formula_unit": {"C7H3NO4": 1, "H2O": 1}, "dimensions_of_bonding": 2, "is_polar": false, "nearest_neighbours_Å": {"O–H": 0.98, "C–H": 1.08, "C–O": 1.24, "C–N": 1.33, "C–C": 1.39, "Ca–O": 2.3}, "neighbours": {"Ca": "7 O at 2.30 to 2.48 Å", "C1 and C2": "2 O at 1.24 to 1.27 Å (122 to 126° apart) and 1 C at 1.49 to 1.51 Å", "C3 and C4": "3 C at 1.39 to 1.51 Å", "C5": "1 H at 1.08 Å and 2 C at 1.39 Å (C–C–C 119°)", "C6 and C7": "1 H at 1.09 Å, 1 N at 1.33 to 1.34 Å and 1 C at 1.39 Å (N–C–C 123 to 124°)", "O1 and O3": "1 C at 1.26 to 1.27 Å and 2 Ca at 2.37 to 2.48 Å", "O2 and O4": "1 C at 1.24 to 1.26 Å and 1 Ca at 2.30 to 2.48 Å", "O5": "2 H at 0.98 and 0.99 Å (106° apart) and 1 Ca at 2.36 Å", "N": "2 C at 1.33 and 1.34 Å (118° apart)", "H1": "1 O at 0.98 Å, facing 1 O at 1.76 Å (O–H···O 170°)", "H2, H4 and H5": "1 C at 1.08 to 1.09 Å", "H3": "1 O at 0.99 Å, facing 1 N at 1.75 Å (O–H···N 173°)"}, "shortest_distances_of_other_pairs_Å": {"Ca–Ca": 3.85}, "lowest_mixture_of_other_formulas": [{"formula": "(NH4)2CO3·H2O", "space_group": "Pnma", "share_of_atoms": 0.447, "formation_energy_eV_per_atom": -0.855, "structure_is_from": "OQMD"}, {"formula": "C", "share_of_atoms": 0.289}, {"formula": "CaCO3", "space_group": "Pnma", "share_of_atoms": 0.263, "formation_energy_eV_per_atom": -2.484, "structure_is_from": "the Materials Project"}], "energy_above_that_mixture_meV_per_atom": 181}, "structure": {"cell": {"a": 11.187, "b": 9.909, "c": 7.814, "beta": 105.36}, "sites": [["Ca", "4e", 0.0983, 0.1569, 0.4848], ["C", "4e", 0.1086, 0.6273, 0.7833], ["C", "4e", 0.2268, 0.1098, 0.1432], ["C", "4e", 0.2469, 0.61, 0.8159], ["C", "4e", 0.2995, 0.5076, 0.7364], ["C", "4e", 0.3252, 0.7086, 0.9127], ["C", "4e", 0.426, 0.5139, 0.7503], ["C", "4e", 0.4509, 0.7023, 0.9248], ["O", "4e", 0.0532, 0.5688, 0.8836], ["O", "4e", 0.0611, 0.7038, 0.6579], ["O", "4e", 0.1395, 0.1547, 0.2022], ["O", "4e", 0.2569, 0.1636, 0.0148], ["O", "4e", 0.2666, 0.0584, 0.6957], ["N", "4e", 0.5008, 0.6083, 0.8419], ["H", "4e", 0.2695, 0.0878, 0.8162], ["H", "4e", 0.2879, 0.7102, 0.4758], ["H", "4e", 0.3481, 0.0832, 0.6768], ["H", "4e", 0.4688, 0.0625, 0.1864], ["H", "4e", 0.5152, 0.7246, 0.5026]], "relaxed_in": "r²SCAN+rVV10", "before_relaxation": {"source": "a measured one from the Crystallography Open Database", "space_group": "P2_1/c", "cell": {"a": 11.347, "b": 9.914, "c": 7.907, "beta": 104.49}, "sites": [["Ca", "4e", 0.0967, 0.1592, 0.4831], ["C", "4e", 0.1075, 0.6295, 0.7855], ["C", "4e", 0.2228, 0.1065, 0.1421], ["C", "4e", 0.2432, 0.6132, 0.8121], ["C", "4e", 0.2949, 0.5102, 0.7345], ["C", "4e", 0.3204, 0.7108, 0.9042], ["C", "4e", 0.419, 0.5151, 0.7485], ["C", "4e", 0.4429, 0.7046, 0.9159], ["O", "4e", 0.0544, 0.5697, 0.8857], ["O", "4e", 0.0591, 0.7068, 0.6666], ["O", "4e", 0.14, 0.1549, 0.2039], ["O", "4e", 0.2497, 0.1549, 0.0101], ["O", "4e", 0.264, 0.0604, 0.6872], ["N", "4e", 0.493, 0.609, 0.8368], ["H", "4e", 0.2644, 0.0777, 0.797], ["H", "4e", 0.2891, 0.7193, 0.4583], ["H", "4e", 0.3465, 0.081, 0.6681], ["H", "4e", 0.4527, 0.0517, 0.1926], ["H", "4e", 0.4933, 0.7304, 0.4816]]}}, "measured": ["Measured at an unlisted temperature: a = 11.347 Å, b = 9.914 Å, c = 7.907 Å and β = 104.49° (Plonka et al., Crystal Growth & Design, 2012; COD 4506023). The relaxed volume is 3.0% smaller. In the measured cell, the relaxed fractional coordinates put every atom but H within 0.12 Å of its measured place, and every H within 0.27 Å. A measured place of H is often rough, above all where it was found with X-rays, which hardly see H and put it too near the atom that it is bonded to."], "notes_on_the_results": {"notes": ["DFT reaches this structure both by itself and after a learned potential has taken the relaxation's first steps. No distortion of lower symmetry was looked for, except any that an order of spins or orbitals brings, so the crystal may be unstable against one.", "Through its 7 O, Ca shares an edge with 1 Ca, and corners with 2 Ca. That count leaves out C and N.", "The strongest bonds, judged by their lengths, form layers, and the shortest contact between those is N–H at 1.75 Å. Between atoms other than H it is O–N at 2.74 Å.", "No moments survive from a start with parallel spins.", "The band gap is indirect, from a point near k = (0.51, 0, −0.35) to the zone-boundary point k = (0.5, 0, 0). At their nearest, the two edges' k-points lie 0.29 Å⁻¹ apart. The least direct gap lies at the zone-boundary point k = (0.5, 0, 0). Here k is in the reciprocal axes of the conventional cell."]}, "run_times": {"relaxation_and_ground_state": ["The learned potential PET-MAD, first guess at the structure, which DFT may not use (76 atoms): 34 s on 4 vCPUs (AMD EPYC).", "r²SCAN+rVV10 single point, 2 runs (76 atoms, 12 k-points, spin-polarised): 15 to 17 s each on 16 vCPUs (AMD EPYC).", "r²SCAN+rVV10 relaxation, 4 runs (76 atoms): from 20 s (12 k-points, 6 steps) to 37 s (12 k-points, 13 steps) on 16 vCPUs (AMD EPYC), summing to 1.9 min.", "r²SCAN+rVV10 single point with band energies, 2 runs (76 atoms, 12 k-points): 21 s (bands at 26 k-points) and 57 s (bands at 64 k-points) on 16 vCPUs (AMD EPYC).", "Together these used 62 vCPU-minutes."]}}